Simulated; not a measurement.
{"formula": "La2AgCuO2Te2", "space_group": "P-4m2", "property": "lattice thermal conductivity", "of": {"temperature_K": 300}, "method": {"name": "the phonons' Boltzmann equation with three-phonon, four-phonon and isotope scattering, and wave-like tunnelling between branches, on forces from r²SCAN", "program": "The DFT code, phono3py 4.13 and FourPhonon 1.3, with our own scripts for the force constants", "known_error": "In our tests near 300 K, some in PBEsol, crystals that were too anharmonic for this method or had imaginary modes came out at 0.3 to 4 times the measured value."}, "notes": ["Ag and Cu are ordered here on sites with like surroundings, over which a real sample may mix them at random. The conductivity is the ordered model's. Scattering by disorder is left out, so the disordered alloy's may be several times lower, above all where it mixes unlike masses.", "Wavevectors q are in the reciprocal axes of the conventional cell.", "The values leave out spin–orbit coupling.", "The remaining notes are on the crystal's structure and ground state.", "r²SCAN puts Cu's and Ag's filled d levels too high, so such a compound's gap is typically 0.6 to 1.1 eV too narrow, and can close.", "With spin–orbit coupling a gap in r²SCAN is usually too narrow, so it needn't be nearer the real one than the gap without."], "caution": "Some of these results are doubtful; see the notes after them.", "values": {"conductivity_W_per_m_K": null}, "structure": {"cell": {"a": 4.21, "c": 9.703}, "sites": [["Ag", "1a", 0, 0, 0], ["La", "2g", 0, 0.5, 0.3793], ["Cu", "1b", 0.5, 0.5, 0], ["O", "1c", 0.5, 0.5, 0.5], ["O", "1d", 0, 0, 0.5], ["Te", "2g", 0, 0.5, 0.8127]], "relaxed_in": "r²SCAN", "starting_structure": "a calculated one from the Open Quantum Materials Database"}, "ground_state": {"method": "r²SCAN", "program": "dft", "energy_above_hull_meV_per_atom": 29, "magnetic_order": "none"}, "notes_on_the_results": {"notes": ["The conductivity isn't settled, since at 300 K the calculated widths of its phonons are on average 29.2% of their frequencies, counting none as over 100%, and we trust this perturbation theory only up to 8%. Without four-phonon scattering, whose calculated rates are unsure once they are so high, the mean width would be 17.2%. The fitted force constants give no imaginary phonon.", "The solution itself came to 0.80 W/(m K), as a mean over directions. That and the figures below may be far off, and count as no values. In our tests, crystals that were too anharmonic mostly came out at 0.4 to 0.9 times their measured conductivities, but CuI at 4 times. The force constants were fitted to the forces in 140 randomly displaced supercells, with Born charges found by perturbation theory with r²SCAN.", "By direction, the solution came to 1.07 W/(m K) in the plane of a and b, and 0.26 along c.", "The heat capacity is 1.79 MJ/(m³ K). In displacements as large as classical thermal motion's, the cubic forces are 18% of the harmonic ones. The strongest bonds set that figure, which says little of a loosely held atom. Over all the modes, most of which carry little heat, the phonons' widths are on average 29.2% of their frequencies, and would be 17.2% without four-phonon scattering. Four-phonon collisions make 11% of the scattering of those that carry the heat.", "Half of the heat is carried by phonons below 310 cm⁻¹, and nine tenths below 422, in a spectrum that reaches 502 and whose widest gap runs from 198 to 259. Half is carried by free paths of over 1.8 nm, in modes that hold 5.8% of the heat capacity. Half is carried by phonons that are faster than 2.7 km/s, and half by those that live longer than 0.61 ps. These medians follow whichever modes still carry the heat, so more scattering can raise them. Those figures are of the mean over directions. In the worst one, half of the heat is carried by modes that hold 0.08% of the heat capacity, and the carriers' velocities have a median component that way of 3.4 km/s, and their lifetimes a median of 0.64 ps. In the best, those are 4.7%, 2.0 km/s and 0.61 ps.", "By frequency, in steps of 50 cm⁻¹ from zero, the shares of the heat are 9, 6, 5, 8, 0, 16, 35, 8 and 8%, with 5% above 450. By branch, counted from the lowest at each wavevector, the first 6 carry 1, 4, 3, 0, 0 and 0%, and the other 18 together 91%.", "These are the 8 modes with the largest shares of the heat on this mesh of 1,575 wavevectors, each with its number of equivalent wavevectors, its frequency, speed and lifetime, and their joint share: branch 21 at q = (1/15, 0, 1/7), ×8, 318 cm⁻¹, 12 km/s, 0.64 ps, 1.6%; branch 21 at q = (1/15, 1/15, 1/7), ×8, 338 cm⁻¹, 9.7 km/s, 0.81 ps, 1.3%; branch 21 at q = (2/15, 1/15, 3/7), ×16, 342 cm⁻¹, 7.3 km/s, 0.70 ps, 1.3%; branch 3 at q = (1/15, 0, 0), ×4, 22 cm⁻¹, 4.0 km/s, 3.7 ps, 1.1%; branch 21 at q = (2/15, 1/15, 2/7), ×16, 348 cm⁻¹, 6.5 km/s, 0.67 ps, 1.0%; branch 3 at q = (0, 0, 1/7), ×2, 17 cm⁻¹, 3.4 km/s, 9.3 ps, 0.9%; branch 2 at q = (1/15, 0, 0), ×4, 12 cm⁻¹, 2.1 km/s, 11 ps, 0.9%; branch 21 at q = (1/15, 1/15, 2/7), ×8, 317 cm⁻¹, 8.8 km/s, 0.63 ps, 0.9%. The modes nearest Γ also stand for the longer waves that the mesh misses, so their shares, and those of the lowest frequencies, depend on the mesh.", "It would be 18% higher without four-phonon scattering, the same with one isotope of each element, and 3% lower by relaxation times, which treat every collision as resisting the flow. Tunnelling between modes gives 22% of it, or 0.18 W/(m K), which is left out of the shares of the heat above. In grains of 100 nm, whose walls scatter every phonon, it is 0.79 W/(m K), or 99% as much. That includes 0.18 W/(m K) of tunnelling, which was calculated again with the walls' scattering added to the modes' widths. Of the heat in those grains, tunnelling aside, half is carried below 310 cm⁻¹ and nine tenths below 423, and the lowest three branches carry 8%. With tunnelling, the conductivity within such a grain is 1.05 W/(m K) along a, 1.05 along b and 0.25 along c. Tunnelling isn't calculated again for the mean values without four-phonon scattering and with one isotope of each element, but is held at 0.18 W/(m K).", "By the fitted force constants, the lowest optical mode at Γ is 38 cm⁻¹, moving the atoms mostly perpendicular to c, with 49% of its kinetic energy on Ag, 38% on Te and 12% on La; and the lowest mode of the waves that double the cell, at Z, is 6 cm⁻¹, moving the atoms mostly perpendicular to c, with 37% of its kinetic energy on La, 30% on Ag and 29% on Te. Under 40 cm⁻¹ the fit can be off by tens of cm⁻¹, and can hide a weak instability. A mode can be low because its atoms are heavy, so these shares needn't show which atom is held most loosely.", "At 300 K its phonons are strongly damped. Heat then also shifts their frequencies, which is left out, and can change the value by a third or more.", "In its harmonic spectrum, by frozen waves, a mode at Γ or on the zone's boundary is too soft, beside the calculation's noise, to be sure of its frequency or that it's real."]}, "run_times": {"this_property": ["Drawing of randomly displaced supercells: 1 s on 4 vCPUs (AMD EPYC).", "r²SCAN single point, 68 runs: from 8 s (40 atoms, 8 k-points) to 33 s (40 atoms, 3×3×3 k-mesh) on 16 vCPUs (AMD EPYC), summing to 17 min.", "r²SCAN single point, 76 runs: from 21 s (24 atoms, 12 k-points) to 48 s (32 atoms, 12 k-points) on 4 vCPUs (AMD EPYC), summing to 39 min.", "r²SCAN DFPT permittivity and Born charges with their ground state (8 atoms, 100 k-points, further k-points of its own for the field's response): 76 s on 4 vCPUs (AMD EPYC).", "phono3py and FourPhonon, phonon Boltzmann transport with three-phonon scattering and randomly sampled four-phonon processes, after a fit of force constants to given forces (8 atoms, 1,575 three-phonon q-points): 3.7 min on 16 vCPUs (AMD EPYC).", "Together these used 8.1 vCPU-hours."]}}